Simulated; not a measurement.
{"subject": "Diffusion of one Pd adatom at an A step (with a square microfacet) of Hf(0001)", "series": ["Adatoms at an A step (with a square microfacet) of Hf(0001), in which the adatom changes", "Pd adatoms at an A step (with a square microfacet) of metals' close-packed faces, in which the substrate's metal changes"], "substrate": "The cell has Hf₁₀₈ and one adatom, in 9.48 × 22.45 Å at 90°, and is 25.9 Å high. It was cut from the hcp crystal (a = 3.160 Å in PBEsol, and r²SCAN+rVV10's c/a of 1.577), with close-packed rows along x, and its lowest 54 atoms are held. The slab is the vicinal (1 0 -1 8) face, whose straight steps have no kinks and lie only four or five rows apart. The clean slab was relaxed in each semilocal method, also from one random shake, which found nothing lower by over 0.02 eV. No other reconstruction was tried, whatever the real face does.", "method": {"PBEsol": "Plane-wave PAW in the DFT code, with a cutoff of 420 eV (the middle of a smooth one), 4 × 2 k-points shifted off Γ, Gaussian smearing of 0.15 eV extrapolated to zero, and a dipole correction. Sites and saddles were run without spin, unless a test of each found a lower magnetic state. Each site and saddle is converged to 0.03 eV/Å on DFT's own forces, and each saddle's DFT curvature along its path is negative or nearly zero, unless a doubt says otherwise. Forces had an SCF tolerance of 1e-6 eV an atom, which is looser than the default. Each energy had the default, and the program's search for lower electronic states. In a magnetic slab that search keeps the order of the slab's moments.", "r²SCAN+rVV10": "Converged in the same way at its own lattice constant (+0.8%), with a cutoff of 450 eV. Its points began at PBEsol's, and it had no search of its own for other sites or paths.", "RPBE": "Converged in the same way at its own lattice constant (+2.3%), with a cutoff of 420 eV. Its points began at PBEsol's, and it had no search of its own for other sites or paths.", "search": "The learned potential PET-MAD-S v1.6.0 and then PET-OMAD-S v1.0.0, corrected to this case's 44 PBEsol points, proposed the structures. From 21 unlike places it found 7 sites and traced 6 paths between sites, and 3 exchanges with one surface atom, of which DFT followed the lowest if it came within about 0.6 eV of the hops. Every energy here is DFT's, but which sites a saddle joins, and the stability of each point in other directions, rest on that corrected potential.", "left_out": "The energies have no zero-point or thermal part, and no spin–orbit coupling. The cell is neutral, and the surface has no defects but those named."}, "known_errors": ["Against 5 measured barriers along steps, r²SCAN+rVV10's median error is 35% (0.27 eV), and against 10 measured Ehrlich–Schwoebel barriers it is 0.15 eV (120% of their mean size), with 0.68 eV the worst. PBEsol's are 39% and 136%, and RPBE's 30% and 98%. Always guessing the median measured value would err by 18% and 0.05 eV (44%), so both miss our marks. It was noticed afterwards that one measured descent probably counts from a trap at the step's brink. Counted so, r²SCAN+rVV10's median error falls to 0.10 eV (85%), which still misses. Real steps have kinks, at which descent can be easier. On flat faces, mostly of metals, r²SCAN+rVV10's barriers have a median error of 26% against 87 measurements, which misses our mark of 20%.", "Against 26 measured adsorption energies of metal atoms, nearly all on metals, r²SCAN+rVV10's median error is 26% (0.53 eV; always guessing the measured median gives 15%), and it binds too strongly in 21. That misses our mark of 10%.", "A harder search from other starts, begun on another potential, was made for 7 random cases of this sort (1 slower one had not ended, and may do worse). It changed none of 27 barriers by over 0.03 eV, and 1 more had a value in only one of the searches. Rearranged structures are only met by chance, and it met one over 0.1 eV below the usual search's lowest in none of those cases.", "In 4 random cases at steps, one more layer with a finer k-mesh and more vacuum changed barriers by a mean of 0.02 eV (4% of their mean size) and at most 0.05 eV, and adsorption energies by a mean of 0.01 eV (1% or less of their mean size) and at most 0.01 eV. It changed one case's Ehrlich–Schwoebel barriers by more, from +0.09 to -0.06 eV by a hop, and from -0.07 to -0.16 by exchange. Wider terraces weren't tried. "], "meanings": "An adsorption energy is from the clean slab and the free atom, and is negative where the atom binds. The terrace's hop runs along the step, between the first and second rows behind the edge's own. A barrier for descending counts from the lowest site at the brink, or from the terrace's if the brink has none. An Ehrlich–Schwoebel barrier is the descent's saddle less that of the terrace's hop. In an exchange the adatom takes the place of an atom of the edge, and pushes it out to the step's foot. Exchange on the terrace and along the foot isn't covered, though on some (100) faces it is the terrace's easier move.", "doubts": ["Some of these results are doubtful; see the notes after them."], "energies_eV": {"barrier for hopping on the terrace": {"PBEsol": 0.318, "r²SCAN+rVV10": 0.309, "RPBE": 0.29}, "barrier for hopping along the step's foot": {"PBEsol": 0.515, "r²SCAN+rVV10": 0.548, "RPBE": 0.46}, "barrier for descending by a hop": {"PBEsol": 1.23, "r²SCAN+rVV10": 1.244, "RPBE": 1.034}, "Ehrlich–Schwoebel barrier, by a hop": {"PBEsol": 1.005, "r²SCAN+rVV10": 0.929, "RPBE": 0.825}, "barrier for descending by exchange": {"PBEsol": 0.902, "r²SCAN+rVV10": 1.043, "RPBE": 1.122}, "Ehrlich–Schwoebel barrier, by exchange": {"PBEsol": 0.677, "r²SCAN+rVV10": 0.727, "RPBE": 0.914}, "energy at the step's foot, from the terrace": {"PBEsol": -0.5, "r²SCAN+rVV10": -0.584, "RPBE": -0.336}, "adsorption energy at the step's foot": {"PBEsol": -6.032, "r²SCAN+rVV10": -6.075, "RPBE": -4.863}}, "agreement_between_methods": ["The barrier for hopping along the step's foot spans 0.088 eV among these 3 methods, or 17% of their mean size.", "The adsorption energy at the step's foot spans 1.212 eV among these 3 methods, or 21% of their mean size.", "Of descent by a hop and descent by exchange, descent by a hop is lower in RPBE, while descent by exchange is lower in PBEsol and r²SCAN+rVV10.", "They agree on the sign of each energy that more than one of them gives."], "rates_per_second": {"about": "At 25, 100, 250 and 400 °C, for crossing one copy of that saddle from the site that its barrier counts from, by transition-state theory with no tunnelling or recrossing. Every method takes PBEsol's prefactors, which treat the adatom alone, on a held slab, as a quantum harmonic oscillator. The prefactors haven't been checked against measurements, and an error of 0.1 eV in a barrier changes a rate 49-fold at 25 °C and 5.6-fold at 400 °C.", "hopping on the terrace": {"prefactor": "2.5e12, 2.4e12, 2.4e12, 2.4e12 (from vibrations of 2.5, 2.6 and 5.0 THz at the site, and 2.8 and 4.9 THz across the saddle)", "PBEsol": "1.0e7, 1.2e8, 2.1e9, 1.0e10", "r²SCAN+rVV10": "1.5e7, 1.6e8, 2.6e9, 1.2e10", "RPBE": "3.1e7, 3.0e8, 3.9e9, 1.6e10", "fastest_over_slowest": "3, 2.4, 1.9, 1.6"}, "hopping along the step's foot": {"prefactor": "2.8e12, 2.8e12, 2.8e12, 2.8e12 (from vibrations of 2.8, 3.1 and 3.9 THz at the site, and 2.7 and 4.7 THz across the saddle)", "PBEsol": "5.5e3, 3.1e5, 3.0e7, 3.8e8", "r²SCAN+rVV10": "1.5e3, 1.1e5, 1.5e7, 2.2e8", "RPBE": "4.6e4, 1.7e6, 1.0e8, 9.9e8", "fastest_over_slowest": "31, 15, 7, 4.6"}, "descending by a hop": {"prefactor": "2.5e12, 2.5e12, 2.5e12, 2.4e12 (from vibrations of 2.5, 2.7 and 5.1 THz at the site, and 2.8 and 4.9 THz across the saddle)", "PBEsol": "4.0e-9, 6.0e-5, 3.5e0, 1.5e3", "r²SCAN+rVV10": "2.3e-9, 3.9e-5, 2.5e0, 1.2e3", "RPBE": "8.2e-6, 2.7e-2, 2.7e2, 4.4e4", "fastest_over_slowest": "3.5e3, 6.9e2, 1.1e2, 37"}, "descending by exchange": {"prefactor": "2.5e12, 2.4e12, 2.4e12, 2.4e12 (assumed to be that for hopping on the terrace, so these rates may be tenfold off or more)", "PBEsol": "1.4e-3, 1.6e0, 5.0e3, 4.3e5", "r²SCAN+rVV10": "5.8e-6, 2.0e-2, 2.2e2, 3.8e4", "RPBE": "2.7e-7, 1.7e-3, 3.8e1, 9.7e3", "fastest_over_slowest": "5.2e3, 9.4e2, 1.3e2, 44"}}, "sites_and_saddles_in_PBEsol": {"terrace site": {"nearest_neighbours_A": "1 Hf at 2.60, 1 Hf at 2.61, 1 Hf at 2.62", "distance_beyond_the_edge's_row_A": -4.42, "height_over_the_edge's_row_A": 1.94, "most_displaced_atom_of_the_slab": "Hf, by 0.04 Å", "adatom's_Hirshfeld_moment_muB": 0.0, "change_in_the_work_function_eV": -0.02, "atoms_around_the_adatom_A": "Pd 0.00 0.00 0.00; Hf 1.59 -0.51 -2.00; Hf -1.59 -0.51 -2.00; Hf 0.00 2.21 -1.41; Hf 0.00 -3.18 -2.52; Hf 3.14 2.24 -1.40; Hf -3.15 2.24 -1.40"}, "saddle on the terrace": {"energy_over_the_terrace_site_eV": 0.318, "nearest_neighbours_A": "1 Hf at 2.57, 1 Hf at 2.59, 1 Hf at 2.78", "distance_beyond_the_edge's_row_A": -3.7, "height_over_the_edge's_row_A": 1.95, "most_displaced_atom_of_the_slab": "Hf, by 0.14 Å", "adatom's_Hirshfeld_moment_muB": 0.0, "change_in_the_work_function_eV": -0.01, "adatom's_rough_share_of_the_motion_along_the_path": 0.81, "atoms_around_the_adatom_A": "Pd 0.00 0.00 0.00; Hf -0.36 -1.22 -2.23; Hf 1.28 1.59 -1.60; Hf -1.79 1.50 -1.51; Hf 2.81 -1.20 -2.12; Hf -0.30 4.08 -1.06"}, "site at the brink": {"energy_over_the_terrace_site_eV": 0.093, "nearest_neighbours_A": "1 Hf at 2.57, 1 Hf at 2.61, 1 Hf at 2.62", "distance_beyond_the_edge's_row_A": -1.61, "height_over_the_edge's_row_A": 1.89, "most_displaced_atom_of_the_slab": "Hf, by 0.12 Å", "adatom's_Hirshfeld_moment_muB": 0.0, "change_in_the_work_function_eV": 0.02, "atoms_around_the_adatom_A": "Pd 0.00 0.00 0.00; Hf 0.00 2.11 -1.46; Hf 1.59 -0.54 -2.01; Hf -1.59 -0.54 -2.01; Hf 3.16 1.98 -1.45; Hf -3.17 1.98 -1.45; Hf 0.00 -3.25 -2.56"}, "saddle of the descent by a hop": {"energy_over_the_terrace_site_eV": 1.323, "nearest_neighbours_A": "2 Hf at 2.53", "distance_beyond_the_edge's_row_A": 1.21, "height_over_the_edge's_row_A": 1.61, "most_displaced_atom_of_the_slab": "Hf, by 0.05 Å", "adatom's_Hirshfeld_moment_muB": 0.0, "change_in_the_work_function_eV": 0.11, "adatom's_rough_share_of_the_motion_along_the_path": 0.91, "atoms_around_the_adatom_A": "Pd 0.00 0.00 0.00; Hf -1.56 -0.80 -1.82; Hf 1.56 -0.80 -1.82; Hf 0.00 -3.34 -2.34; Hf 1.57 1.63 -3.71; Hf -1.57 1.63 -3.71"}, "saddle of the descent by exchange": {"energy_over_the_terrace_site_eV": 0.995, "nearest_neighbours_A": "1 Hf at 2.55, 1 Hf at 2.58, 1 Hf at 2.74, 1 Hf at 2.85, 1 Hf at 2.94", "distance_beyond_the_edge's_row_A": -0.64, "height_over_the_edge's_row_A": 0.81, "most_displaced_atom_of_the_slab": "Hf, by 1.49 Å, with its neighbours 1 Pd at 2.55, 1 Hf at 2.69, 1 Hf at 2.90, 1 Hf at 3.03, 1 Hf at 3.19 Å", "adatom's_Hirshfeld_moment_muB": 0.0, "change_in_the_work_function_eV": 0.05, "adatom's_rough_share_of_the_motion_along_the_path": 0.51, "atoms_around_the_adatom_A": "Pd 0.00 0.00 0.00; Hf -1.30 2.11 -0.62; Hf 1.12 -2.01 -1.17; Hf 2.60 0.71 -0.46; Hf -2.04 -1.61 -1.17; Hf 0.79 0.59 -2.77; Hf -2.24 0.65 -3.10; Hf -3.87 0.75 -0.60"}, "site at the step's foot": {"energy_over_the_terrace_site_eV": -0.5, "nearest_neighbours_A": "2 Hf at 2.65, 2 Hf at 2.74, 1 Hf at 3.14", "distance_beyond_the_edge's_row_A": 2.24, "height_over_the_edge's_row_A": -0.32, "most_displaced_atom_of_the_slab": "Hf, by 0.08 Å", "adatom's_Hirshfeld_moment_muB": 0.0, "change_in_the_work_function_eV": 0.05, "atoms_around_the_adatom_A": "Pd 0.00 0.00 0.00; Hf -1.62 0.20 -2.09; Hf 1.62 0.20 -2.09; Hf 1.59 -2.23 -0.14; Hf -1.59 -2.23 -0.14; Hf 0.00 2.80 -1.41; Hf 0.00 -2.47 -2.63"}, "saddle along the step's foot": {"energy_over_the_terrace_site_eV": 0.015, "nearest_neighbours_A": "1 Hf at 2.51, 1 Hf at 2.65", "distance_beyond_the_edge's_row_A": 3.15, "height_over_the_edge's_row_A": -0.48, "most_displaced_atom_of_the_slab": "Hf, by 0.20 Å", "adatom's_Hirshfeld_moment_muB": 0.0, "change_in_the_work_function_eV": 0.02, "adatom's_rough_share_of_the_motion_along_the_path": 0.95, "atoms_around_the_adatom_A": "Pd 0.00 0.00 0.00; Hf 0.70 -0.78 -2.28; Hf -0.97 1.96 -1.50; Hf 0.62 -2.98 -0.26; Hf 2.16 1.87 -1.41; Hf -2.40 -0.74 -1.97; Hf -2.49 -3.18 -0.20"}}, "clean_surface": {"work_function_eV": {"PBEsol": 4.02, "r²SCAN+rVV10": 4.0, "RPBE": 3.8}, "largest_Hirshfeld_moment_of_an_atom_muB": {"PBEsol": 0.0, "r²SCAN+rVV10": 0.83, "RPBE": 0.3}}, "free_atom": {"moment_muB": {"PBEsol": 0.0, "r²SCAN+rVV10": 0.0, "RPBE": 0.0}}, "notes_on_the_results": {"doubts": ["For the clean slab, the program warned in r²SCAN+rVV10 that a lower magnetic order may exist.", "The clean slab is magnetic in r²SCAN+rVV10 (up to 0.83 μB on an atom) and RPBE (up to 0.30 μB on an atom), but not in PBEsol. That magnetism may be an error of the functional, which its values then carry."]}, "run_times": ["r²SCAN+rVV10 relaxation of a bulk metal in the DFT code (2 atoms): 16 s on 8 vCPUs (AMD EPYC).", "r²SCAN+rVV10 relaxation of a clean slab (108 atoms): 585 s on one H100.", "PBEsol relaxation of a bulk metal in the DFT code (2 atoms): 10 s on 8 vCPUs (AMD EPYC).", "PBEsol relaxation of a clean slab, 2 runs (108 atoms): 28 to 57 s each on one H100.", "search for sites and paths on the learned potential PET-MAD-S v1.6.0 (109 atoms): 265 s on 8 vCPUs (Intel Xeon).", "PBEsol single points that steer the search in the DFT code, 7 runs (109 atoms): 37 to 51 s each on one H100.", "search for sites and paths on the learned potential PET-OMAD-S v1.0.0, corrected to the DFT points so far, 4 runs (109 atoms): 219 to 422 s each on 8 vCPUs (AMD EPYC, Intel Xeon).", "PBEsol points that settle a minimum, and its search for lower states, in the DFT code, 4 runs (109 atoms): 69 to 82 s each on one H100.", "PBEsol points that settle a saddle, and its search for lower states, in the DFT code, 4 runs (109 atoms): 85 to 220 s each on one H100.", "PBEsol single point of a clean slab, with the search for lower states, in the DFT code (108 atoms): 55 s on one H100.", "PBEsol states of a free atom in the DFT code (1 atoms): 14 s on 8 vCPUs (AMD EPYC).", "PBEsol single points for the adatom's vibrations in the DFT code, 6 runs (109 atoms): 45 to 60 s each on one H100.", "r²SCAN+rVV10 single point of a clean slab, with the search for lower states, in the DFT code (108 atoms): 135 s on one H100.", "r²SCAN+rVV10 states of a free atom in the DFT code (1 atoms): 108 s on 8 vCPUs (AMD EPYC).", "r²SCAN+rVV10 points that settle a minimum, and its search for lower states, in the DFT code, 3 runs (109 atoms): 160 to 209 s each on one H100.", "r²SCAN+rVV10 points that settle a saddle, and its search for lower states, in the DFT code, 4 runs (109 atoms): 161 to 221 s each on one H100.", "RPBE relaxation of a bulk metal in the DFT code (2 atoms): 22 s on 8 vCPUs (AMD EPYC).", "RPBE relaxation of a clean slab, 2 runs (108 atoms): 113 to 248 s each on one H100.", "RPBE single point of a clean slab, with the search for lower states, in the DFT code (108 atoms): 318 s on one H100.", "RPBE states of a free atom in the DFT code (1 atoms): 18 s on 8 vCPUs (AMD EPYC).", "RPBE points that settle a minimum, and its search for lower states, in the DFT code, 3 runs (109 atoms): 190 to 223 s each on one H100.", "RPBE points that settle a saddle, and its search for lower states, in the DFT code, 4 runs (109 atoms): 198 to 589 s each on one H100."]}